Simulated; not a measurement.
{"formula": "SrSn3S4", "space_group": "Pm", "property": "piezoelectric response", "method": {"name": "r²SCAN+rVV10, from the Berry phases and stresses of strained cells, the Born charges and the vibrations at Γ, at 0 K, with the response to a field in r²SCAN", "program": "dft", "known_error": "In our tests of r²SCAN on three crystals like wurtzite, d₃₃ was 2 to 20% from the measured one, and a soft crystal's coefficients, or those whose electrons' and atoms' parts largely cancel, can be much further off."}, "notes": ["The coefficients are the independent ones of one domain, in Voigt's notation, with x along a and y in the plane of a and b. e is for a held strain, and d for a free crystal. Both change sign in the inverted crystal.", "The values leave out spin–orbit coupling."], "caution": "The crystal's structure or ground state is in some doubt; see the notes after the results.", "values": {"largest_longitudinal_e_C_per_m2": 0.52, "largest_longitudinal_d_pC_per_N": 13.4, "largest_shear_d_pC_per_N": 20.5, "size_of_hydrostatic_d_pC_per_N": 7.4, "largest_longitudinal_g_mV_m_per_N": 56.5, "largest_thickness_coupling_k2_percent": 2.0, "largest_shear_thickness_coupling_k2_percent": 2.9, "largest_clamped_film_e31f_C_per_m2": 0.52, "largest_harvesting_figure_GPa": 0.9, "e_C_per_m2": {"e11": -0.35, "e12": -0.02, "e13": 0.03, "e15": -0.27, "e24": -0.42, "e26": -0.09, "e31": -0.23, "e32": -0.01, "e33": -0.31, "e35": 0.25}, "d_pC_per_N": {"d11": -7.7, "d12": 2.6, "d13": 2.4, "d15": -13.1, "d24": -20.4, "d26": -1.8, "d31": -6.6, "d32": 4.2, "d33": -4.5, "d35": 16.1}, "elastic_constants_GPa": {"C11": 58.2, "C12": 40.4, "C13": 18.0, "C22": 86.7, "C23": 19.7, "C33": 84.3, "C44": 20.4, "C55": 19.2, "C66": 46.4, "C15": 3.9, "C25": -1.3, "C35": 6.8, "C46": 0.4}}, "structure": {"cell": {"a": 4.332, "b": 4.044, "c": 11.374, "beta": 92.04}, "sites": [["Sr", "1a", 0, 0, 0], ["Sn", "1a", 0.2075, 0, 0.5103], ["Sn", "1b", 0.5227, 0.5, 0.7302], ["Sn", "1b", 0.7185, 0.5, 0.2417], ["S", "1a", 0.3308, 0, 0.2518], ["S", "1a", 0.9171, 0, 0.7372], ["S", "1b", 0.4901, 0.5, 0.956], ["S", "1b", 0.8238, 0.5, 0.4628]], "relaxed_in": "r²SCAN+rVV10", "starting_structure": "a calculated one from the Open Quantum Materials Database"}, "ground_state": {"method": "r²SCAN+rVV10", "program": "dft", "energy_above_hull_meV_per_atom": 32, "magnetic_order": "none"}, "notes_on_the_results": {"notes": ["The longitudinal e is largest in size along (x, y, z) = (−0.51, 0.00, 0.86), at −0.52 C/m². Of that, −0.52 comes from the electrons with the atoms held, and 0.00 from the atoms' shifts.", "A plate's most nearly longitudinal thickness vibration has a coupling k² of up to 2.0%, with the plate's normal along (x, y, z) = (0.96, 0.00, 0.29). Along it, the static permittivity with the cell held is 20.8, and the stiffness against stretching is 63 GPa. A shear thickness vibration's k² is up to 2.9%, with the normal along (x, y, z) = (−0.85, 0.48, 0.20). Its motion is along (x, y, z) = (0.28, 0.18, 0.94), with an e of 0.38 C/m² in size and a stiffness at zero field of 19.6 GPa. The static permittivity along that normal is 28.1.", "In a film that its substrate holds in the plane, the transverse coefficient e₃₁,f, which is the charge on its faces for a stretch in the plane, is up to 0.52 C/m² in size, with the film's normal along (x, y, z) = (−0.72, 0.00, 0.70). With that normal, e₃₁,f is +0.52 C/m² for a stretch along (x, y, z) = (0.70, 0.00, 0.72), against +0.20 for one across that. Of the +0.52, +0.21 comes from the electrons with the atoms held, and +0.31 from the atoms' shifts, to which the vibration at 200 cm⁻¹ (79% S and 16% Sn, by kinetic energy) gives +0.28. The harvesting figure e₃₁,f²/ε is up to 0.90 GPa, with the normal along (x, y, z) = (−0.73, 0.00, 0.68), where the film's relative permittivity is 34.4.", "In size, the largest longitudinal d is 13.4 pC/N, along (x, y, z) = (−0.58, 0.00, 0.82). The largest voltage coefficient g of a plate with electrodes on its faces, which is d over the free crystal's permittivity, both along its normal, is 56.5 mV m/N, along (x, y, z) = (0.95, 0.00, 0.31). The largest shear coefficient of any cut is 20.5 pC/N in size, with the field along b, and the shear in a plane that contains the field. The hydrostatic coefficient, which is the polarisation that an equal pressure on all sides gives, is 7.4 pC/N in size.", "The remaining notes are on the crystal's structure and ground state.", "At its size, the gap in r²SCAN+rVV10 is typically 20 to 40% too narrow, by our tests, and can be under half the real one."]}, "run_times": {"this_property": ["r²SCAN+rVV10 finite-difference Γ-point phonons with their ground state (8 atoms, 120 k-points): 2.1 min on 16 vCPUs (AMD EPYC).", "r²SCAN DFPT permittivity and Born charges with their ground state (8 atoms, 120 k-points, 360-point k-mesh for the density and further k-points of its own for the field's response): 6 s on one H100 GPU.", "r²SCAN+rVV10 single point with Berry-phase polarisation, 5 runs (8 atoms, 484 k-points): 98 s to 4.5 min each on 4 vCPUs, summing to 14 min.", "r²SCAN+rVV10 single point with Berry-phase polarisation, 4 runs (8 atoms, 484 k-points): 35 to 49 s each on 16 vCPUs, summing to 2.9 min.", "Together these used 2.2 vCPU-hours and 6 s of an H100."]}}